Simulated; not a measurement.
{"formula": "Sr3Si2As4", "space_group": "C2/c", "property": "point defect", "of": {"defect": "Si vacancy"}, "method": {"name": "HSE06 supercell at one k-point, with the atoms held where r²SCAN+rVV10 left them after a search in PBEsol, and corrected for its size", "program": "VASP 6.6.1, with our DFT code for the band gap and the permittivities, and pydefect 0.10.1 for the correction", "known_error": "This sort of defect wasn't checked systematically, but donors' levels deeper than 0.1 eV were 0.3 eV from measured ones on average, and anion vacancies' 0.5 eV."}, "notes": ["Charges from +2 to −2 were calculated, in a supercell of 54 atoms whose images lie 10.5 Å apart. There, at one mean-value k-point, away from Γ, VASP relaxed 17 defect structures with PBEsol, and then, with r²SCAN+rVV10, the best at each charge that the defect held. A relaxation stops, often at its first step in the second functional, once it is predicted to gain under 4 meV more in the first or 8 meV in the second, and that gain is counted. One that runs out of steps may have up to 50 meV left. The size correction (after Kumagai and Oba) uses a static permittivity of 13.2 to 15.1 by axis.", "The remaining notes are on the crystal's structure and ground state.", "The gap in r²SCAN+rVV10 is typically 20 to 30% too narrow, by our tests."], "caution": "Some of these results are doubtful; see the notes after them.", "values": {"host_band_gap_eV": 1.49, "stable_charges": [2, 0, -2], "further_charges_may_be_stable": true, "transition_levels": [{"charges": "+2/0", "above_valence_band_eV": 0.92, "below_conduction_band_eV": 0.57}, {"charges": "0/-2", "above_valence_band_eV": 1.25, "below_conduction_band_eV": 0.25}]}, "structure": {"cell": {"a": 9.197, "b": 16.824, "c": 7.373, "beta": 122.49}, "sites": [["Sr", "4e", 0, 0.0582, 0.25], ["Sr", "4e", 0, 0.5655, 0.25], ["Sr", "4e", 0, 0.8136, 0.25], ["Si", "8f", 0.1514, 0.3209, 0.3441], ["As", "8f", 0.245, 0.4334, 0.2523], ["As", "8f", 0.2467, 0.1968, 0.2816]], "relaxed_in": "r²SCAN+rVV10", "starting_structure": "a measured one from the Crystallography Open Database"}, "ground_state": {"method": "r²SCAN+rVV10", "program": "our DFT code", "energy_above_hull_meV_per_atom": 0, "magnetic_order": "none"}, "notes_on_the_results": {"notes": ["VASP then ran HSE06 on five of the defect's structures and on the perfect cell, with the atoms held. Those are the states that were stable in r²SCAN or might become so, and the hybrid hasn't tested any other charge. The valence-band top is the perfect cell's highest level, moved by r²SCAN's step from its k-point to the true top, and the gap of 1.5 eV is HSE06's by our DFT code.", "As the Fermi level rises through the gap, the defect's charge goes from +2 to 0, then −2. (+2/0) lies 0.92 eV above the valence-band top and 0.57 eV below the conduction-band bottom. It takes more than one electron at once, but there the charge +1 lies 0.09 eV higher, so near that a negative U isn't shown. (0/−2) lies 1.25 eV above the valence-band top and 0.25 eV below the conduction-band bottom. It takes more than one electron at once (negative U), and there the charge −1 lies 0.14 eV higher.", "Counting from the valence-band top, the study from r²SCAN+rVV10's energies, in the same gap, has (+2/0) at 0.85 eV; (0/−2) at 1.14 eV.", "At a charge of 0, one As atom nearby moves 1.5 Å towards the site, and then has 1 Si at 2.42 Å and 1 As at 2.49 Å. At a charge of −2, its 3 nearest As (at first 2.33 to 2.41 Å away) move by up to 0.4 Å outwards and 0.6 Å inwards, and its nearest Si (at first 2.35 Å away) moves about 0.35 Å inwards, and one As and one Si have formed a bond of 2.43 Å. At a charge of +2, one As atom nearby moves 2.1 Å, into the empty site, and then has 1 Si at 2.42 Å and 2 As at 2.49 Å.", "That near the conduction-band bottom, and at so high a charge, (0/−2) may not lie in the gap at all, given the error of the correction for the cell's size.", "At a charge of +2 it has in effect become As on Si's site beside a vacancy of As. No barrier to that change was calculated, so a plain vacancy may persist, with other levels. Only the nearest neighbours are listed, so longer bonds may be left out.", "The study in r²SCAN has these doubts, which the hybrid hasn't tested. Two or more of the vacancy's holes can bond the anions around it in many ways, and the search began from few of those. In our tests on cations' vacancies a wider one lowered some states by over 1 eV, and changed the stable charges of 25 of 38, mostly by adding a positive one low in the gap. So at the charges that hold that many holes the energy may be too high, and a stable charge or a level may be missing or wrong."]}, "run_times": {"this_property": ["Our DFT code, r²SCAN single point (18 atoms, 3×3×3 k-mesh): 10 s on 4 vCPUs (AMD EPYC).", "Our DFT code, r²SCAN single point (18 atoms, 90 k-points): 10 s on 16 vCPUs (AMD EPYC).", "Our DFT code, r²SCAN single point with band energies (18 atoms, 3×3×3 k-mesh, bands at 66 k-points): 15 s on 16 vCPUs (AMD EPYC).", "Our DFT code, r²SCAN single point with band energies, 2 runs (18 atoms): 11 s (3×3×3 k-mesh, bands at 5 k-points) and 20 s (40 k-points, bands at 4 k-points) on 4 vCPUs (AMD EPYC).", "Our DFT code, HSE06 single point with band energies (18 atoms, 36 k-points, bands at 5 k-points): 3.0 min on 32 vCPUs (AMD EPYC).", "Our DFT code, r²SCAN DFPT Γ-point phonons, permittivity and Born charges with their ground state (18 atoms, 48 k-points, further k-points of its own for the field's response): 3.0 min on 16 vCPUs (AMD EPYC).", "pydefect, finite-size charge corrections, 22 runs: 2 to 3 s each on 4 vCPUs, summing to 48 s.", "Its runs, timed or not, include those on the perfect crystal, and the semilocal search for the defect's structures."]}}